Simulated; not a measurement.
{"formula": "C19H14N4OS", "space_group": "P-1", "property": "band gap", "method": {"name": "HSE06, without phonons or spin–orbit coupling, but for the values that name the coupling", "program": "dft", "known_error": ""}, "notes": ["Coordinates of k are in the reciprocal axes of the conventional cell."], "values": {"band_gap_eV": 2.89, "gap_type": "direct", "valence_top_at": "zone-boundary point k = (0.5, 0, 0)", "conduction_bottom_at": "zone-boundary point k = (0.5, 0, 0)", "least_direct_gap_eV": 2.89, "band_gap_with_spin_orbit_eV": 2.89}, "structure": {"cell": {"a": 9.097, "b": 9.235, "c": 10.338, "alpha": 114.98, "beta": 97.91, "gamma": 95.59}, "sites": [["C", "2i", 0.0017, 0.2679, 0.0319], ["C", "2i", 0.0188, 0.8496, 0.1129], ["C", "2i", 0.05, 0.1181, 0.4037], ["C", "2i", 0.0821, 0.2169, 0.5522], ["C", "2i", 0.119, 0.4161, 0.077], ["C", "2i", 0.1273, 0.9882, 0.168], ["C", "2i", 0.1623, 0.1062, 0.3212], ["C", "2i", 0.1607, 0.5107, 0.3529], ["C", "2i", 0.1762, 0.5362, 0.2307], ["C", "2i", 0.1807, 0.8785, 0.9247], ["C", "2i", 0.2257, 0.3061, 0.621], ["C", "2i", 0.2231, 0.6323, 0.4918], ["C", "2i", 0.2566, 0.6846, 0.2516], ["C", "2i", 0.3005, 0.7794, 0.5106], ["C", "2i", 0.3065, 0.1989, 0.3907], ["C", "2i", 0.3177, 0.8054, 0.3899], ["C", "2i", 0.3372, 0.2975, 0.5396], ["C", "2i", 0.3434, 0.0727, 0.9533], ["C", "2i", 0.4659, 0.637, 0.9209], ["H", "2i", 0.006, 0.7745, 0.3857], ["H", "2i", 0.0474, 0.1735, 0.8167], ["H", "2i", 0.0635, 0.9472, 0.6488], ["H", "2i", 0.0995, 0.3976, 0.3397], ["H", "2i", 0.2087, 0.6138, 0.5865], ["H", "2i", 0.2486, 0.3821, 0.7372], ["H", "2i", 0.2684, 0.7026, 0.1564], ["H", "2i", 0.3453, 0.8734, 0.6199], ["H", "2i", 0.3785, 0.9197, 0.404], ["H", "2i", 0.3937, 0.1928, 0.3283], ["H", "2i", 0.3798, 0.5623, 0.9406], ["H", "2i", 0.4167, 0.6718, 0.8382], ["H", "2i", 0.4491, 0.3681, 0.5919], ["H", "2i", 0.4413, 0.4273, 0.1118], ["O", "2i", 0.1668, 0.4357, 0.979], ["N", "2i", 0.0802, 0.7436, 0.8745], ["N", "2i", 0.2044, 1.0012, 0.0682], ["N", "2i", 0.2711, 0.9246, 0.8532], ["N", "2i", 0.3085, 0.1262, 0.0858], ["S", "2i", 0.4706, 0.1856, 0.9073]], "relaxed_in": "r²SCAN+rVV10", "starting_structure": "a measured one from the Crystallography Open Database"}, "ground_state": {"method": "r²SCAN+rVV10", "program": "dft", "energy_above_hull_meV_per_atom": 245, "band_gap_eV": 2.15, "magnetic_order": "none"}, "notes_on_the_results": {"notes": ["Spin–orbit coupling doesn't change the gap in r²SCAN on this structure, and so is taken not to change HSE06's."]}, "run_times": {"this_property": ["HSE06 single point with band energies (78 atoms, 12 k-points, bands at 6 k-points): 66 s on 32 vCPUs (Intel Xeon).", "r²SCAN single point, 2 runs (78 atoms): 32 s (18 k-points) and 54 s (60 k-points) on 16 vCPUs (Intel Xeon).", "r²SCAN single point with band energies, 2 runs (78 atoms, 18 k-points): 9 s (bands at 7 k-points) and 58 s (bands at 69 k-points) on 16 vCPUs.", "r²SCAN+SOC single point with band energies (78 atoms, 18 k-points, with a search for the band edges over many further k-points): 77 s on 16 vCPUs (Intel Xeon).", "Together these used 97 vCPU-minutes.", "Of these, the runs added for a study of the band edges with spin–orbit coupling (methods run: r²SCAN, r²SCAN+SOC) used 61 vCPU-minutes.", "A calculation may also rest on runs that weren't added for it."]}}